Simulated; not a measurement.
{"formula": "BaY2ZnO5", "space_group": "Pnma", "property": "the electronic and static permittivities, Born charges and optical vibrations at Γ", "method": {"name": "the dielectric response, starting from the crystal as relaxed in r²SCAN+rVV10", "program": "our DFT code", "run_in": "r²SCAN+rVV10", "as_run": ["Our DFT code calculated the response to a field by perturbation theory in r²SCAN, and the vibrations at Γ from displacements in r²SCAN+rVV10, for the relaxed crystal."], "by_quantity": ["birefringence: r²SCAN, of the electrons alone, at long wavelengths; in size", "electronic permittivity: r²SCAN", "refractive index: r²SCAN, of the electrons alone, at long wavelengths"], "in_general": "Perturbation theory gives the electronic permittivity and, except in most magnets, the Born charges. Where it can't take the ground state's functional, another stands in. Harmonic vibrations give the ions' part. Against measurements, r²SCAN's electronic permittivity was typically 5% off (HSE06's 2%), at worst 31% high or 66% low, and the top frequency 3%. Across 120 crystals, r²SCAN's static permittivity was typically 4% off below 20, and 21% above. Our DFT code gives the electrons' response and force constants. A repeat uses VASP. Our own scripts take slopes where runs give only forces or Berry phases, impose symmetry and sum rules, find the modes, and apply Gonze and Lee's formulas."}, "notes": ["Our DFT code calculated the response to a field by perturbation theory in r²SCAN, and the vibrations at Γ from displacements in r²SCAN+rVV10, for the relaxed crystal."], "structure": {"cell": {"a": 12.29, "b": 5.693, "c": 7.041}, "sites": [["Ba", "4c", 0.0999, 0.25, 0.077], ["Y", "4c", 0.2077, 0.25, 0.6206], ["Y", "4c", 0.4255, 0.25, 0.8999], ["Zn", "4c", 0.3493, 0.25, 0.3089], ["O", "4c", 0.3993, 0.25, 0.5743], ["O", "8d", 0.0653, 0.503, 0.6672], ["O", "8d", 0.2248, 0.4984, 0.3587]], "relaxed_in": "r²SCAN+rVV10", "starting_structure": "a measured one from the Crystallography Open Database"}, "values": {"electronic_permittivity": "4.2 (in r²SCAN)", "static_permittivity": 18.4, "refractive_index": "2.05 (in r²SCAN)", "birefringence": "0.021 (in r²SCAN)", "lowest_optical_vibration_at_Γ_in_cm⁻¹": 61, "highest_vibration_at_Γ_without_the_longitudinal_shift_in_cm⁻¹": 610, "highest_vibration_at_Γ_with_the_longitudinal_shift_in_cm⁻¹": 612}, "notes_on_the_results": {"notes": ["Electronic permittivity ε∞, with the ions held: 4.25 along a, 4.20 along b and 4.16 along c, with a mean of 4.20. Well below the gap and above the vibrations, the mean gives a refractive index of 2.050, and the birefringence is 0.021.", "Born charges in e, as means over directions, with their range over an element's sites: Ba +2.78, Y +3.69 to +3.79, Zn +2.07, O −2.50 to −2.43.", "Static permittivity, with the ions free and the cell held: 17.6 along a, 19.8 along b and 17.7 along c, with a mean of 18.4. Of the 14.2 that the ions add to the mean, 2.05 comes from the vibration at 312 cm⁻¹ (kinetic energy 59% O and 40% Y), 1.40 from that at 104 cm⁻¹ (69% Ba, 12% Y and 11% O) and 1.39 from that at 225 cm⁻¹ (92% O). The lowest vibration that adds 0.1 or more is at 79 cm⁻¹ (85% Ba and 12% Y), and adds 0.11. The polar vibrations' mean frequency, weighted by what each adds and taken over inverse squares, is 168 cm⁻¹.", "Optical vibrations at Γ, without the longitudinal shift, run from 61 to 610 cm⁻¹, and number 105. The lowest one's kinetic energy is 34% Y, 30% Ba, 24% O and 12% Zn, and the highest one's 99% O. With the field that a long polar wave brings, the highest frequency in any direction is 612 cm⁻¹, and that vibration's kinetic energy is 91% O."]}, "run_times": {"this_calculation": ["Our DFT code, r²SCAN+rVV10 finite-difference Γ-point phonons with their ground state (36 atoms, 24 k-points): 4.9 min on 16 vCPUs (AMD EPYC).", "Our DFT code, r²SCAN DFPT permittivity and Born charges with their ground state (36 atoms, 24 k-points, further k-points of its own for the field's response): 34 s on 16 vCPUs (AMD EPYC).", "Together these used 87 vCPU-minutes."]}}